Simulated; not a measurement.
{"formula": "ICl", "space_group": "P2_1/c", "property": "relaxed structure and ground state", "method": {"name": "SCAN", "program": "VASP 6.6.1", "in_general": "The crystal is relaxed with density functional theory in VASP, a plane-wave PAW code, using SCAN, a meta-GGA functional, with spin. DFT starts from a learned potential's guess (PET-MAD or PET-OMat) where that lies near the starting structure, and from the starting structure too where the guess goes far. A few collinear magnetic orders are tried wherever a moment survives, and the relaxation keeps the starting symmetry unless such an order lowers it. All this is at 0 K, for perfectly ordered crystals, without zero-point energy, spin–orbit coupling, a Hubbard U or long-range dispersion forces. VASP gives the energies, forces and stresses, and our own optimiser moves the atoms and the cell, with the stress corrected for the finite cutoff."}, "values": {"volume_Å3_per_atom": 35.74, "density_g_per_cm3": 3.77, "formation_energy_eV_per_atom": -0.249, "band_gap_eV": 1.94, "least_direct_gap_eV": 2.06, "magnetic_order": "none"}, "structure": {"cell": {"a": 12.31, "b": 4.354, "c": 11.748, "beta": 114.77}, "sites": [["I", "4e", 0.1834, 0.1343, 0.111], ["I", "4e", 0.287, 0.5961, 0.8648], ["Cl", "4e", 0.0926, 0.1559, 0.3856], ["Cl", "4e", 0.4568, 0.6867, 0.3442]], "relaxed_in": "SCAN", "starting_structure": "a measured one from the Crystallography Open Database", "before_relaxation": {"space_group": "P2_1/c", "cell": {"a": 12.357, "b": 4.38, "c": 11.9, "beta": 117.45}, "sites": [["I", "4e", 0.179, 0.134, 0.091], ["I", "4e", 0.297, 0.632, 0.861], ["Cl", "4e", 0.084, 0.152, 0.378], ["Cl", "4e", 0.462, 0.642, 0.342]]}}, "measured": ["Measured at an unlisted temperature: a = 12.357 Å, b = 4.380 Å, c = 11.900 Å and β = 117.45° (Wyckoff, Crystal Structures, volume 1, 1963; COD 9008992). The relaxed volume is the same. In the measured cell, the relaxed fractional coordinates put every atom within 0.22 Å of its measured place. One I atom's nearest Cl in the measured crystal lies at 2.44 Å, and in the relaxed one those two lie 2.57 Å apart. Either the calculation or the measurement may be at fault, since published coordinates are often much less sure than the cell."], "notes_on_the_results": {"notes": ["Relaxed ICl: space group P2_1/c, 16 atoms in the primitive cell, 35.74 Å³ per atom, 3.77 g/cm³", "Neighbours: I1 has 1 Cl at 2.57 Å and 1 I at 2.89 Å (Cl–I–I 179°). I2 has 2 Cl at 2.40 and 2.74 Å and 1 I at 2.89 Å. Cl1 has 2 I at 2.57 and 2.74 Å (102° apart). Cl2 has 1 I at 2.40 Å.", "The strongest bonds, judged by their lengths, form chains, and the shortest contact between those is Cl–Cl at 3.57 Å.", "DFT ends in this structure both from the starting structure and from a learned potential's guess.", "Formation energy: −0.249 eV per atom, from solid I₂ (space group Cmce) and Cl₂ molecules.", "Magnetism: no moments survive from a start with parallel spins.", "Band gap (SCAN): 1.94 eV, indirect, from the zone-boundary point k = (0.5, 0, 0) to a point near k = (0.54, 0, −0.45). At their nearest, the two edges' k-points lie 0.26 Å⁻¹ apart. The least direct gap is 2.06 eV, at a point near k = (0.61, 0, −0.34). Here k is in the reciprocal axes of the conventional cell."]}, "run_times": {"this_calculation": ["VASP, SCAN single point, 2 runs (16 atoms, spin-polarised, light settings): 3.4 min (15 k-points) and 3.6 min (12 k-points) on 4 vCPUs (Intel Xeon).", "The learned potential PET-OMat, finite-difference Hessian to precondition DFT's relaxation, 3 runs (16 atoms): 10 to 11 s each on 4 vCPUs (AMD EPYC), summing to 32 s.", "VASP, SCAN relaxation, 3 runs (16 atoms): from 17 min (8 k-points, 19 steps) to 21 min (40 k-points, 11 steps) on 16 vCPUs (AMD EPYC), summing to 56 min.", "VASP, SCAN single point with band energies (16 atoms, 18 k-points, bands at 105 k-points): 7.1 min on 16 vCPUs (AMD EPYC).", "Together these used 17 vCPU-hours."]}}